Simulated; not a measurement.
{"formula": "KCdNpCl6", "space_group": "P-31c", "property": "relaxed structure and formation energy", "method": {"name": "r²SCAN+rVV10", "program": "dft", "known_error": "On compounds of Pa to Cm in our tests, with or without rVV10, it missed over 50 measured formation enthalpies by 0.07 to 0.08 eV per atom and 147 volumes by 2.2% on average."}, "notes": ["A learned potential took the relaxation's first steps, and DFT finished it. No distortion of lower symmetry was looked for, except any that an order of spins or orbitals brings, so the crystal may be unstable against one.", "The values with spin–orbit coupling rest on a further run, with no atom moved and the spins started along c. All the others leave it out. With Pa to Cm we haven't tested the coupling's effect on the formation energy against measurement, and it can differ much between functionals and between programs.", "The hull is built from a list of measured and predicted phases of these elements, in the same method. Most of those were relaxed by a learned potential and then loosely by DFT, which in a few left the potential's cell as it was.", "In our tests the cohesive energies of Th to Cm missed by up to 1 eV per atom.", "The formation energy is relative to bcc K, hcp Cd, α-Np and Cl₂ molecules.", "Our list of phases has no other structure of this formula, so none was compared.", "A partly filled 5f shell has several states in r²SCAN, and a calculation can end in one that is up to 0.1 eV per atom above the lowest, with another gap and another ranking of the magnetic orders.", "The moments on neptunium are the spins alone, without the orbital moment, which opposes the spin and is usually as large or larger. The real moments on neptunium, and their order, may be quite different, or they may vanish.", "Neptunium has no stable isotope, so this crystal is radioactive.", "With spin–orbit coupling a gap in r²SCAN+rVV10 is usually too narrow, so it needn't be nearer the real one than the gap without.", "r²SCAN+rVV10 can choose the wrong magnetic order, or give one to a crystal that really has none."], "caution": "Some of these results are doubtful; see the notes after them.", "structure": {"cell": {"a": 6.999, "c": 12.946}, "sites": [["K", "2b", 0, 0, 0], ["Cd", "2c", "1/3", "2/3", 0.25], ["Np", "2d", "2/3", "1/3", 0.25], ["Cl", "12i", 0.0127, 0.3734, 0.1328]], "relaxed_in": "r²SCAN+rVV10", "before_relaxation": {"source": "a calculated one from the Alexandria database", "space_group": "P-31c", "cell": {"a": 7.089, "c": 13.621}, "sites": [["K", "2b", 0, 0, 0], ["Cd", "2c", "1/3", "2/3", 0.25], ["Np", "2d", "2/3", "1/3", 0.25], ["Cl", "12i", 0.0072, 0.3725, 0.1386]]}}, "values": {"formation_energy_eV_per_atom": -2.063, "energy_above_hull_meV_per_atom": 72, "cohesive_energy_eV_per_atom": 3.73, "band_gap_eV": 1.91, "gap_is_direct": false, "least_direct_gap_eV": 1.93, "density_g_per_cm3": 3.64, "volume_Å3_per_atom": 30.51, "magnetic_order": "ferromagnetic", "kind_of_order_is_decided_in_this_method": false, "net_moment_μB_per_formula_unit": 4.0, "formation_energy_with_spin_orbit_eV_per_atom": -2.035, "band_gap_with_spin_orbit_eV": 1.75, "dimensions_of_bonding": 3, "is_polar": false, "nearest_neighbours_Å": {"Cd–Cl": 2.64, "Np–Cl": 2.75, "K–Cl": 3.09}, "neighbours": {"K": "6 Cl at 3.09 Å [KCl₆ octahedron]", "Cd": "6 Cl at 2.64 Å [CdCl₆ octahedron, angles 85 to 95°]", "Np": "6 Cl at 2.75 Å [NpCl₆ octahedron, angles 81 to 95°]", "Cl": "1 Cd at 2.64 Å, 1 Np at 2.75 Å and 1 K at 3.09 Å"}, "lowest_mixture_of_other_formulas": [{"formula": "KCdCl3", "space_group": "Pnma", "share_of_atoms": 0.556, "formation_energy_eV_per_atom": -1.818, "structure_is_from": "the Materials Project"}, {"formula": "NpCl3", "space_group": "P6_3/m", "share_of_atoms": 0.444, "formation_energy_eV_per_atom": -2.533, "structure_is_from": "the Materials Project"}], "energy_above_that_mixture_meV_per_atom": 72}, "notes_on_the_results": {"notes": ["Through its 6 Cl, Cd shares edges with 3 Np. Through its 6 Cl, Np shares edges with 3 Cd. That count leaves out K.", "The magnetic order is undecided, since the lowest states are too close to rank with confidence.", "A distortion to a lower symmetry strains the crystal by up to 1.0% and shifts atoms by up to 0.04 Å, which is averaged out in the structure that is given.", "The band gap is indirect, from Γ to L. Both edges of the gap belong to the majority spin. The least direct gap within one spin lies at Γ. r²SCAN puts the filled 5f levels of neptunium too high and the empty ones too low, so the real gap may be much wider than r²SCAN's, as it was by 1.5 to 2 eV in our tests of three dioxides."]}, "run_times": {"relaxation_and_ground_state": ["The learned potential PET-OMat, first guess at the structure, which DFT may not use (18 atoms): 12 s on 4 vCPUs (AMD EPYC).", "r²SCAN+rVV10 single point, 11 runs (spin-polarised): from 24 s (36 atoms, 9 k-points, light settings) to 6.9 min (36 atoms, 48 k-points) on 16 vCPUs (Intel Xeon), summing to 27 min.", "r²SCAN+rVV10 single point, 4 runs (18 atoms, spin-polarised, light settings): from 67 s (12 k-points) to 75 s (32 k-points) on 4 vCPUs (Intel Xeon), summing to 4.8 min.", "r²SCAN+rVV10 relaxation, 3 runs (spin-polarised): from 2.1 min (18 atoms, 32 k-points, 7 steps) to 36 min (36 atoms, 48 k-points, 2 steps) on 16 vCPUs (Intel Xeon), summing to 58 min.", "r²SCAN+rVV10 relaxation (36 atoms, 12 k-points, spin-polarised, 6 steps): 23 min on 32 vCPUs (Intel Xeon).", "r²SCAN+rVV10 relaxation, with its SCF unconverged (36 atoms, 12 k-points, spin-polarised): 5.5 min on 16 vCPUs (Intel Xeon).", "r²SCAN+rVV10 single point with band energies, 3 runs (18 atoms, spin-polarised): from 3.8 min (12 k-points, bands at 19 k-points) to 4.6 min (96 k-points, bands at 90 k-points) on 16 vCPUs (Intel Xeon), summing to 13 min.", "r²SCAN+rVV10+SOC single point with band energies, 2 runs (18 atoms, 12 k-points): 29 min (bands at 19 k-points) and 3.5 h (with a search for the band edges over many further k-points) on 16 vCPUs (Intel Xeon).", "Together these used 104 vCPU-hours."]}}